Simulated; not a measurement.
{"formula": "VO2F", "space_group": "Cc", "property": "large polarons", "method": {"name": "r²SCAN, by Fröhlich's model and Feynman's solution of it, from the band masses, the Born charges and the vibrations at Γ", "program": "dft", "known_error": "In our tests on six simple semiconductors and halides, the electrons' coupling lay within 20% of the value that follows from measurements in five (listed by Devreese, arXiv:cond-mat/0004497) and was half of it in CuCl (whose measured phonon we took from memory), and holes, edges of d or f bands and compounds of Pb, Bi or Po weren't tested."}, "notes": ["Masses are in electron masses, at the polar phonons' energy from each band edge, and α is the Fröhlich coupling. The model leaves out short-range forces, which can trap a carrier whatever its α.", "Here k is in the reciprocal vectors of the cell that is given.", "The remaining notes are on the crystal's structure and ground state.", "The gap in r²SCAN is typically 20 to 30% too narrow, by our tests."], "structure": {"cell": {"a": 8.98, "b": 4.993, "c": 5.162, "beta": 122.59}, "sites": [["V", "4a", 0, 0.2336, 0], ["O", "4a", -0.0011, 0.0371, 0.7016], ["O", "4a", 0.2006, 0.3321, 0.1955], ["F", "4a", 0.4137, 0.0355, 0.6915]], "relaxed_in": "r²SCAN", "starting_structure": "a calculated one from the Materials Project"}, "values": {"electron_frohlich_coupling": null, "electron_polaron_binding_meV": null, "electron_polaron_mass_m_e": null, "hole_frohlich_coupling": 3.9, "hole_polaron_binding_meV": 331, "hole_polaron_mass_m_e": 8.4, "mean_longitudinal_polar_phonon_meV": 79}, "ground_state": {"method": "r²SCAN", "program": "dft", "energy_above_hull_meV_per_atom": 4, "magnetic_order": "none"}, "notes_on_the_results": {"notes": ["ε∞ is 4.88 and ε₀ is 28.9, and 1/ε∞ − 1/ε₀, as a mean over directions, is 0.160. The longitudinal polar modes that screen most lie between 41 and 127 meV. One mean stands for them only roughly.", "Electrons, at Γ: the conductivity mass is 1.1, and α uses ⟨√m⟩² = 1.6. Summed over the polar modes, α is 2.75, and with a mean phonon of 76 meV the length √(ħ/2mω) is 5.6 Å. That is only a few atomic spacings, so the model's values are rough, and the carrier may well trap itself and hop. The polaron is bound by 216 meV, and its mass is 2.9. With the band's anisotropy, the coupling is taken to add to the polaron's mass as α = 4.17 would in a round band. By direction and band, the masses run from about 0.47 to 36 or more, so one mass stands for them only roughly. None of these numbers for the electrons counts as a value, since in r²SCAN another valley at the zone-boundary point k = (1, 0, 0), or a flat stretch of the band, lies within 0.05 eV of their edge, and the model leaves that out.", "Holes, at a point near k = (0, 0.2, 0): the conductivity mass is 3.1, and α uses ⟨√m⟩² = 3.3. Summed over the polar modes, α is 3.90, and with a mean phonon of 80 meV the length √(ħ/2mω) is 3.8 Å. The polaron is bound by 331 meV, and its mass is 8.4. So heavy a carrier, with so short a length, may really be a small polaron, which this model doesn't describe. At Γ the valence bands are within 0.03 eV of this edge, which a parabola with that conductivity mass wouldn't be, so the holes' values are rough."]}, "run_times": {"this_property": ["r²SCAN DFPT Γ-point phonons, permittivity and Born charges with their ground state (8 atoms, 144 k-points, further k-points of its own for the field's response): 34 s on 16 vCPUs (AMD EPYC).", "r²SCAN single point with band energies, 5 runs (8 atoms, 120 k-points): from 6 s (bands at 5 k-points) to 19 s (bands at 196 k-points) on 4 vCPUs (AMD EPYC), summing to 54 s.", "Together these used 13 vCPU-minutes."]}}